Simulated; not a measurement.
{"material": "amorphous Si₀.₆Ta₀.₄O₁.₆N₀.₄ on monolayer MoTe₂", "family": "amorphous insulators on monolayer channels", "design": {"channel": "MoTe2", "host": "Si", "guest": "Ta", "share": 0.4, "nitrogen": 0.2}, "what": "one periodic stack of amorphous Si₀.₆Ta₀.₄O₁.₆N₀.₄ and monolayer MoTe₂, with two interfaces", "formula": "Mo12Ta20H8N20O84Si30Te24", "method": "A stack is periodic, with one perfect trigonal prismatic sheet of 12 formula units between the two faces of a film of the insulator. The film was melted and quenched alone by the learned potential PET-MAD, with every mass set to 25 u, and four hydrogens on each face, which extra anions balance (two H₂O in an oxide). Restraints kept it within 21 Å, the anions apart, and each hydrogen on an anion near its face. That potential, with D3's dispersion, laid the sheet on the film and set the stack's height. Then r²SCAN+rVV10 relaxed its atoms for up to about eight steps at Γ, and r²SCAN at one other k-point lined up the sheet and the film's middle by the potentials at their atoms. The insulator's edges are medians over 6 cells of the glass alone, which PET-MAD quenched and r²SCAN relaxed. They are from PBE0 with 1/ε∞ of exact exchange, in one snapshot of PET-MAD's zero-point and 300 K vibrations. The sheet is cut from the 2H crystal, as r²SCAN+rVV10 relaxes that. Its edges are the free sheet's in HSE06, each moved as spin–orbit coupling moves r²SCAN's. The code is our DFT code, but for the crystal, the spin–orbit shifts and the glass's ε∞, which are VASP's.", "check_against_measurements": {"summary": "This method failed its check, against 20 barriers for holes by photoemission on MoS₂ and WS₂ of one or more layers. A change of insulator was 1.31 eV off (root mean square), where 0.5 was allowed and predicting no change gives 1.28. The values were 1.0 eV off, and the worst, one each of TiO₂ and ZnO, 2.5 eV. Three changes of channel on silica were 0.95 eV off, against 0.57. Six conduction edges by internal photoemission were from 0.4 eV too low to 1.4 eV too high. These figures are from before hydrogen was tethered to the anions in the melt. The channel's gap, which the barrier for electrons subtracts, is unchecked, as are the density, the permittivity and the bonds.", "properties": {}}, "caveats": ["The barriers rest on the dipoles of the film's faces, which the potential and the assumed amount of hydrogen set, and the standard errors leave that out. The potential feels no long-range field, and nothing keeps a film unpolarised. So a stack's barriers are for the film's middle, between faces whose own can differ by 2 eV. An insulator that is grown on a sheet may meet it quite differently, and its screening of the sheet's gap isn't included.", "A stack has a gap if r²SCAN gives it over 0.3 eV at its one k-point. The others are averaged in, and the mean is unsound if they are the majority.", "By our own rule, a cell is partly crystallised if its cations' strongest Bragg peak is over half a perfect crystal's. Glassy ones have 0.15 to 0.4 of it, and some lie between.", "The hybrid's gaps of these glasses can miss those of real films by about 2 eV either way. Silica's is 9.9 eV against a measured 8.9 (Afanas'ev and Stesmans, 2000).", "The quick quench leaves defects in some films, such as molecules of water, or silicon with under four anions."], "against_photoemission": "This very pair wasn't compared. In the check's SiO₂ on multilayer MoTe₂, the insulator's conduction edge over the channel's valence edge is 0.28 eV below one group's measured value. Nitrogen moves the valence edge, and this design may miss by another amount.", "this_stack": {"electron_barrier_ev": 0.434, "hole_barrier_ev": 3.66, "r2scan_gap_at_one_k_point_ev": 1.097}, "mean_of_all_stacks": {"electron_barrier_ev": 0.957, "hole_barrier_ev": 3.138, "percent_with_a_gap": 93.75}, "partly_crystallised": false, "strongest_bragg_peak_of_the_cations": 0.194, "closest_pair_across_without_hydrogen": {"atoms": "Te–O", "angstrom": 2.93}, "hydrogens_on_no_anion": 0, "oxygens_with_two_or_more_hydrogens": 0, "silicons_with_under_four_anions": 0, "quench_ps": 13.8, "structure_from_learned_potential": {"lattice_angstrom": [[12.271, 0.0, 0.0], [-6.135, 10.627, 0.0], [0.0, 0.0, 27.015]], "sites_fractional": [["Mo", 0.1564, 0.6674, 0.0601], ["Te", 0.822, 0.3302, 0.9932], ["Te", 0.8223, 0.3326, 0.1262], ["Mo", 0.3223, 0.9994, 0.0611], ["Te", 0.9891, 0.6664, 0.993], ["Te", 0.989, 0.6694, 0.1244], ["Mo", 0.1562, 0.1668, 0.0614], ["Te", 0.8207, 0.8334, 0.9933], ["Te", 0.8235, 0.8314, 0.1274], ["Mo", 0.3224, 0.5, 0.0612], ["Te", 0.9875, 0.1633, 0.9954], ["Te", 0.9899, 0.1676, 0.1281], ["Mo", 0.4889, 0.8324, 0.0622], ["Te", 0.1559, 0.4994, 0.9945], ["Te", 0.1545, 0.5005, 0.1271], ["Mo", 0.4911, 0.3349, 0.0614], ["Te", 0.1576, 0.002, 0.9938], ["Te", 0.1545, 0.9985, 0.1268], ["Mo", 0.6569, 0.6659, 0.0604], ["Te", 0.3236, 0.3335, 0.9951], ["Te", 0.3233, 0.3338, 0.1278], ["Mo", 0.8227, 0.9986, 0.0626], ["Te", 0.489, 0.6665, 0.9947], ["Te", 0.4903, 0.6655, 0.1277], ["Mo", 0.6558, 0.1651, 0.0613], ["Te", 0.3246, 0.8339, 0.9941], ["Te", 0.3212, 0.8327, 0.1278], ["Mo", 0.8216, 0.4988, 0.0593], ["Te", 0.4893, 0.1665, 0.9957], ["Te", 0.4896, 0.1667, 0.1276], ["Mo", 0.989, 0.835, 0.0589], ["Te", 0.6552, 0.4994, 0.993], ["Te", 0.6589, 0.5008, 0.1272], ["Mo", 0.9891, 0.3323, 0.0606], ["Te", 0.6563, 0.9966, 0.9971], ["Te", 0.6556, 0.9999, 0.1288], ["O", 0.6952, 0.6616, 0.3415], ["O", 0.6865, 0.1927, 0.7048], ["Si", 0.06, 0.5647, 0.5654], ["O", 0.7027, 0.3051, 0.4277], ["Si", 0.0792, 0.1813, 0.3659], ["Si", 0.7172, 0.5436, 0.3399], ["O", 0.5279, 0.4026, 0.4862], ["Ta", 0.7942, 0.1369, 0.3094], ["O", 0.4856, 0.5947, 0.8272], ["O", 0.451, 0.5278, 0.3386], ["O", 0.1258, 0.1022, 0.4798], ["O", 0.5332, 0.7838, 0.372], ["Si", 0.1334, 0.2322, 0.4825], ["O", 0.8829, 0.3019, 0.2748], ["N", 0.8272, 0.6465, 0.487], ["Si", 0.9459, 0.858, 0.6223], ["O", 0.9274, 0.3455, 0.3784], ["Si", 0.0463, 0.2395, 0.8529], ["O", 0.2115, 0.7477, 0.4324], ["O", 0.9062, 0.6122, 0.8002], ["O", 0.4933, 0.001, 0.6644], ["Si", 0.0973, 0.6156, 0.4532], ["O", 0.6881, 0.2526, 0.3273], ["O", 0.5901, 0.407, 0.3358], ["Si", 0.2036, 0.0687, 0.6022], ["O", 0.2526, 0.8243, 0.667], ["Ta", 0.6314, 0.9731, 0.5152], ["O", 0.0063, 0.4779, 0.7709], ["O", 0.314, 0.1724, 0.6399], ["Si", 0.6363, 0.2832, 0.7266], ["Ta", 0.9368, 0.0849, 0.5704], ["O", 0.9062, 0.209, 0.8661], ["N", 0.8311, 0.5148, 0.3153], ["O", 0.057, 0.247, 0.5295], ["Ta", 0.5026, 0.7345, 0.575], ["O", 0.6556, 0.8195, 0.5289], ["O", 0.5528, 0.292, 0.6808], ["O", 0.4812, 0.0934, 0.2517], ["Si", 0.6389, 0.954, 0.8393], ["Si", 0.2569, 0.9438, 0.5249], ["N", 0.6874, 0.0837, 0.8006], ["O", 0.0904, 0.985, 0.7576], ["Ta", 0.4389, 0.6915, 0.7871], ["O", 0.8643, 0.1238, 0.6206], ["O", 0.1641, 0.427, 0.7187], ["O", 0.7659, 0.4147, 0.7407], ["O", 0.2144, 0.9433, 0.8682], ["O", 0.6582, 0.3432, 0.2372], ["Si", 0.8501, 0.7011, 0.8223], ["Ta", 0.3788, 0.3577, 0.3341], ["N", 0.8908, 0.8973, 0.5701], ["O", 0.8084, 0.3645, 0.8293], ["O", 0.939, 0.928, 0.6731], ["N", 0.408, 0.5638, 0.559], ["O", 0.3632, 0.9596, 0.4847], ["N", 0.7318, 0.4786, 0.5864], ["O", 0.538, 0.2412, 0.7734], ["O", 0.6324, 0.5557, 0.6901], ["N", 0.3827, 0.1668, 0.3349], ["O", 0.6205, 0.9398, 0.445], ["O", 0.8508, 0.7079, 0.6306], ["Si", 0.3954, 0.8533, 0.6751], ["Ta", 0.74, 0.1919, 0.8519], ["O", 0.4581, 0.604, 0.7236], ["Si", 0.5072, 0.5012, 0.7239], ["O", 0.2584, 0.9909, 0.4097], ["O", 0.8156, 0.0516, 0.5207], ["O", 0.7502, 0.3658, 0.5177], ["O", 0.2826, 0.0719, 0.5531], ["O", 0.2158, 0.3571, 0.6213], ["N", 0.7195, 0.615, 0.8551], ["Ta", 0.1271, 0.0052, 0.8268], ["Si", 0.7831, 0.3759, 0.5803], ["O", 0.5629, 0.4838, 0.7736], ["O", 0.0652, 0.2551, 0.4264], ["O", 0.4971, 0.372, 0.8515], ["O", 0.98, 0.8396, 0.8414], ["Si", 0.7448, 0.2635, 0.4772], ["O", 0.2611, 0.8542, 0.5681], ["N", 0.9322, 0.1145, 0.3404], ["N", 0.3594, 0.2868, 0.4063], ["O", 0.4234, 0.8004, 0.728], ["O", 0.6295, 0.8003, 0.7556], ["Si", 0.9959, 0.0106, 0.7222], ["O", 0.9617, 0.569, 0.4256], ["Ta", 0.6728, 0.5857, 0.6227], ["N", 0.6226, 0.7206, 0.6273], ["Si", 0.5788, 0.5233, 0.8322], ["O", 0.0663, 0.116, 0.845], ["N", 0.5381, 0.1764, 0.8653], ["O", 0.643, 0.1315, 0.4976], ["O", 0.7536, 0.0382, 0.2592], ["Ta", 0.8279, 0.4166, 0.2553], ["Ta", 0.6728, 0.0907, 0.6473], ["O", 0.6826, 0.9537, 0.6788], ["Ta", 0.0619, 0.94, 0.4371], ["N", 0.1084, 0.9084, 0.6195], ["Ta", 0.5138, 0.2416, 0.2876], ["O", 0.6577, 0.032, 0.3544], ["O", 0.1646, 0.5222, 0.5614], ["Si", 0.8848, 0.6498, 0.4287], ["Si", 0.3153, 0.8999, 0.4301], ["Si", 0.4414, 0.3049, 0.6549], ["O", 0.8884, 0.2908, 0.4708], ["O", 0.6248, 0.0029, 0.5849], ["N", 0.9716, 0.7881, 0.4029], ["O", 0.7169, 0.2446, 0.6074], ["O", 0.9335, 0.4362, 0.5794], ["Si", 0.4639, 0.2371, 0.8245], ["O", 0.7388, 0.9022, 0.8356], ["Si", 0.8701, 0.4695, 0.7855], ["O", 0.6831, 0.7304, 0.4414], ["O", 0.9066, 0.9144, 0.4663], ["Si", 0.9996, 0.3485, 0.4302], ["O", 0.0863, 0.159, 0.7059], ["O", 0.1277, 0.8862, 0.4926], ["Ta", 0.7923, 0.794, 0.5089], ["O", 0.7584, 0.5327, 0.3987], ["O", 0.1029, 0.1151, 0.5959], ["Si", 0.4052, 0.3912, 0.4554], ["N", 0.4386, 0.768, 0.6373], ["O", 0.3099, 0.1452, 0.8196], ["O", 0.6506, 0.0284, 0.8909], ["N", 0.4193, 0.3245, 0.2644], ["O", 0.4555, 0.5318, 0.4329], ["Si", 0.1265, 0.4584, 0.7742], ["N", 0.1256, 0.0777, 0.3815], ["O", 0.1397, 0.3197, 0.8987], ["O", 0.0752, 0.6633, 0.608], ["N", 0.3808, 0.3647, 0.7011], ["Ta", 0.2495, 0.4315, 0.556], ["Ta", 0.6877, 0.4998, 0.5179], ["Si", 0.77, 0.8673, 0.7812], ["Ta", 0.5722, 0.7799, 0.6824], ["Si", 0.1726, 0.8121, 0.6172], ["O", 0.1116, 0.4903, 0.4429], ["O", 0.8164, 0.7666, 0.7753], ["O", 0.9334, 0.5231, 0.2115], ["O", 0.2589, 0.5834, 0.7917], ["Ta", 0.2086, 0.3203, 0.6875], ["O", 0.8788, 0.9956, 0.755], ["Si", 0.2868, 0.1304, 0.3847], ["O", 0.497, 0.8319, 0.83], ["N", 0.2778, 0.3585, 0.4931], ["O", 0.0681, 0.6233, 0.5108], ["O", 0.0982, 0.3326, 0.8046], ["N", 0.1935, 0.3042, 0.3327], ["O", 0.5018, 0.4156, 0.6143], ["Ta", 0.7938, 0.3832, 0.3688], ["O", 0.4277, 0.9208, 0.394], ["Ta", 0.573, 0.6607, 0.3899], ["Si", 0.5622, 0.9235, 0.391], ["O", 0.6595, 0.6225, 0.5485], ["O", 0.4642, 0.8285, 0.5285], ["H", 0.1603, 0.3356, 0.305], ["H", 0.9081, 0.0228, 0.3337], ["H", 0.4164, 0.0115, 0.262], ["H", 0.4629, 0.3988, 0.2407], ["H", 0.482, 0.0808, 0.8675], ["H", 0.5341, 0.205, 0.9005], ["H", 0.2276, 0.3495, 0.893], ["H", 0.1604, 0.86, 0.8812]]}, "structure_after_r2scan": {"lattice_angstrom": [[12.271, 0.0, 0.0], [-6.135, 10.627, 0.0], [0.0, 0.0, 27.015]], "sites_fractional": [["Mo", 0.1217, 0.6958, 0.0667], ["Te", 0.789, 0.361, 0.0013], ["Te", 0.7917, 0.3614, 0.1319], ["Mo", 0.2877, 0.0306, 0.0666], ["Te", 0.9561, 0.6972, 0.9995], ["Te", 0.9572, 0.7028, 0.1321], ["Mo", 0.1231, 0.1961, 0.0665], ["Te", 0.7874, 0.865, 0.9993], ["Te", 0.7909, 0.8643, 0.1331], ["Mo", 0.2904, 0.5327, 0.0668], ["Te", 0.9546, 0.1946, 0.0005], ["Te", 0.9574, 0.1965, 0.1337], ["Mo", 0.4565, 0.8639, 0.068], ["Te", 0.124, 0.5306, 0.9995], ["Te", 0.1248, 0.5315, 0.1336], ["Mo", 0.4605, 0.3664, 0.0678], ["Te", 0.1243, 0.0328, 0.9986], ["Te", 0.1215, 0.0299, 0.1331], ["Mo", 0.624, 0.6965, 0.0668], ["Te", 0.2942, 0.3662, 0.0022], ["Te", 0.29, 0.3647, 0.1331], ["Mo", 0.7874, 0.0302, 0.0675], ["Te", 0.4578, 0.699, 0.0005], ["Te", 0.4575, 0.6967, 0.1338], ["Mo", 0.6204, 0.1937, 0.0683], ["Te", 0.29, 0.8634, 0.0008], ["Te", 0.2876, 0.8634, 0.1336], ["Mo", 0.7903, 0.5317, 0.067], ["Te", 0.457, 0.1982, 0.0013], ["Te", 0.4539, 0.1963, 0.1338], ["Mo", 0.9571, 0.8671, 0.0649], ["Te", 0.6246, 0.5309, 0.9999], ["Te", 0.6258, 0.5324, 0.1345], ["Mo", 0.9604, 0.364, 0.0667], ["Te", 0.6202, 0.0297, 0.0017], ["Te", 0.6219, 0.0289, 0.1354], ["O", 0.701, 0.6534, 0.3427], ["O", 0.695, 0.1834, 0.703], ["Si", 0.0671, 0.5577, 0.5636], ["O", 0.7118, 0.2984, 0.4249], ["Si", 0.0849, 0.1745, 0.3636], ["Si", 0.72, 0.5336, 0.3403], ["O", 0.5316, 0.3935, 0.4843], ["Ta", 0.8025, 0.1394, 0.3078], ["O", 0.4937, 0.5838, 0.8244], ["O", 0.4563, 0.5252, 0.3364], ["O", 0.1171, 0.0891, 0.4809], ["O", 0.5387, 0.7777, 0.3704], ["Si", 0.1357, 0.2242, 0.4818], ["O", 0.8907, 0.3101, 0.276], ["N", 0.8352, 0.6405, 0.4854], ["Si", 0.955, 0.851, 0.6205], ["O", 0.9391, 0.3392, 0.3764], ["Si", 0.0548, 0.2324, 0.8526], ["O", 0.2214, 0.7431, 0.4308], ["O", 0.9148, 0.6029, 0.7983], ["O", 0.5029, 0.9922, 0.662], ["Si", 0.1071, 0.6106, 0.4516], ["O", 0.6928, 0.2422, 0.3264], ["O", 0.5899, 0.3995, 0.3367], ["Si", 0.2126, 0.0621, 0.6005], ["O", 0.263, 0.8173, 0.6648], ["Ta", 0.6404, 0.9656, 0.5133], ["O", 0.014, 0.4669, 0.7714], ["O", 0.3237, 0.164, 0.6382], ["Si", 0.6457, 0.2743, 0.7259], ["Ta", 0.9455, 0.0772, 0.5685], ["O", 0.9135, 0.2026, 0.8611], ["N", 0.8319, 0.5052, 0.315], ["O", 0.0627, 0.2436, 0.529], ["Ta", 0.5077, 0.724, 0.5723], ["O", 0.6636, 0.8118, 0.5284], ["O", 0.5619, 0.2846, 0.6805], ["O", 0.4909, 0.0934, 0.249], ["Si", 0.6501, 0.9443, 0.8384], ["Si", 0.266, 0.9385, 0.5229], ["N", 0.6904, 0.0719, 0.7995], ["O", 0.0994, 0.9771, 0.7559], ["Ta", 0.4475, 0.6821, 0.7862], ["O", 0.8705, 0.1133, 0.6188], ["O", 0.174, 0.4216, 0.7186], ["O", 0.7761, 0.4055, 0.739], ["O", 0.2148, 0.9455, 0.8746], ["O", 0.6594, 0.3548, 0.2403], ["Si", 0.8593, 0.6929, 0.8196], ["Ta", 0.386, 0.3547, 0.3332], ["N", 0.8999, 0.8901, 0.5679], ["O", 0.8118, 0.3545, 0.8284], ["O", 0.9495, 0.9215, 0.6711], ["N", 0.413, 0.553, 0.5559], ["O", 0.3725, 0.9556, 0.4826], ["N", 0.739, 0.4725, 0.5836], ["O", 0.5491, 0.2304, 0.7731], ["O", 0.6403, 0.5537, 0.6883], ["N", 0.3849, 0.1607, 0.3322], ["O", 0.6284, 0.9329, 0.4432], ["O", 0.8587, 0.7007, 0.6288], ["Si", 0.405, 0.8444, 0.6731], ["Ta", 0.745, 0.1801, 0.8509], ["O", 0.4629, 0.5935, 0.7227], ["Si", 0.5149, 0.4928, 0.7226], ["O", 0.2654, 0.9848, 0.4078], ["O", 0.8243, 0.0428, 0.5186], ["O", 0.7552, 0.358, 0.5156], ["O", 0.2918, 0.0666, 0.551], ["O", 0.2237, 0.3515, 0.6209], ["N", 0.7281, 0.6075, 0.8519], ["Ta", 0.1345, 0.9982, 0.8262], ["Si", 0.7888, 0.3686, 0.5783], ["O", 0.5736, 0.4744, 0.7712], ["O", 0.0705, 0.2484, 0.4259], ["O", 0.5061, 0.3623, 0.849], ["O", 0.9877, 0.8313, 0.8385], ["Si", 0.753, 0.2576, 0.4747], ["O", 0.2703, 0.8484, 0.5659], ["N", 0.94, 0.1116, 0.3372], ["N", 0.3645, 0.2779, 0.4053], ["O", 0.4353, 0.7931, 0.7255], ["O", 0.6375, 0.7895, 0.7531], ["Si", 0.0059, 0.0027, 0.7208], ["O", 0.9721, 0.5643, 0.4238], ["Ta", 0.681, 0.5785, 0.621], ["N", 0.6277, 0.7109, 0.6233], ["Si", 0.5876, 0.5133, 0.83], ["O", 0.0748, 0.1093, 0.8428], ["N", 0.5455, 0.1679, 0.8669], ["O", 0.6537, 0.1247, 0.4953], ["O", 0.7613, 0.0465, 0.2561], ["Ta", 0.8339, 0.4197, 0.2505], ["Ta", 0.6823, 0.0824, 0.6456], ["O", 0.6901, 0.9423, 0.6755], ["Ta", 0.0681, 0.9333, 0.4355], ["N", 0.1176, 0.9016, 0.6171], ["Ta", 0.5168, 0.2377, 0.2846], ["O", 0.6687, 0.0259, 0.3528], ["O", 0.1713, 0.5143, 0.5608], ["Si", 0.8928, 0.6421, 0.4269], ["Si", 0.3244, 0.8956, 0.428], ["Si", 0.45, 0.2964, 0.6542], ["O", 0.8978, 0.2878, 0.4698], ["O", 0.6315, 0.9978, 0.5824], ["N", 0.98, 0.7816, 0.4017], ["O", 0.7251, 0.2376, 0.6058], ["O", 0.9393, 0.4299, 0.5767], ["Si", 0.4729, 0.2261, 0.8238], ["O", 0.7494, 0.8922, 0.833], ["Si", 0.8775, 0.4593, 0.7851], ["O", 0.6835, 0.7193, 0.4417], ["O", 0.9081, 0.903, 0.463], ["Si", 0.0085, 0.344, 0.4289], ["O", 0.0953, 0.1519, 0.7043], ["O", 0.1363, 0.8817, 0.4908], ["Ta", 0.7989, 0.7849, 0.5068], ["O", 0.7648, 0.5234, 0.3987], ["O", 0.1123, 0.1092, 0.594], ["Si", 0.4086, 0.3822, 0.4539], ["N", 0.446, 0.7574, 0.6353], ["O", 0.32, 0.1337, 0.8172], ["O", 0.6683, 0.0191, 0.8905], ["N", 0.418, 0.3182, 0.2639], ["O", 0.4572, 0.5222, 0.4312], ["Si", 0.1364, 0.4514, 0.7746], ["N", 0.1321, 0.0726, 0.3813], ["O", 0.1363, 0.3047, 0.9012], ["O", 0.084, 0.6568, 0.6063], ["N", 0.3891, 0.3557, 0.7], ["Ta", 0.2538, 0.4217, 0.555], ["Ta", 0.693, 0.491, 0.5147], ["Si", 0.7787, 0.8574, 0.7785], ["Ta", 0.5802, 0.7688, 0.6804], ["Si", 0.1822, 0.8056, 0.6153], ["O", 0.1218, 0.4854, 0.4417], ["O", 0.8256, 0.7571, 0.7718], ["O", 0.9461, 0.5475, 0.2163], ["O", 0.2677, 0.5791, 0.791], ["Ta", 0.2168, 0.3145, 0.6872], ["O", 0.8859, 0.9865, 0.7521], ["Si", 0.2932, 0.1241, 0.3826], ["O", 0.5078, 0.8223, 0.8289], ["N", 0.2818, 0.3469, 0.492], ["O", 0.0775, 0.6184, 0.5092], ["O", 0.115, 0.3287, 0.8052], ["N", 0.2001, 0.2999, 0.333], ["O", 0.5113, 0.408, 0.6138], ["Ta", 0.8035, 0.3748, 0.3657], ["O", 0.4376, 0.9181, 0.3921], ["Ta", 0.5761, 0.6529, 0.3887], ["Si", 0.5711, 0.9184, 0.3889], ["O", 0.6661, 0.6123, 0.5462], ["O", 0.4719, 0.8191, 0.526], ["H", 0.1683, 0.3317, 0.3048], ["H", 0.9195, 0.0249, 0.3246], ["H", 0.4252, 0.0076, 0.253], ["H", 0.4535, 0.3884, 0.238], ["H", 0.4882, 0.0735, 0.8725], ["H", 0.5481, 0.206, 0.901], ["H", 0.2189, 0.3153, 0.9053], ["H", 0.161, 0.8637, 0.8891]]}, "definitions": "The barrier for holes is the channel's valence edge less the insulator's, and that for electrons is the insulator's conduction edge less the channel's. By our own rule, the glass's valence edge passes over one filled level for every 20 anions, which in oxides usually puts it 0.2 to 0.7 eV under the highest, and with nitrogen can put it further. Its conduction edge passes over up to as many empty levels that are spread over fewer than ten atoms.", "run_times": ["r²SCAN and HSE06 on the channel in our DFT code, 2 runs (3 to 12 atoms): 17 to 235 s each on 16 vCPUs (AMD EPYC, Intel Xeon).", "melt, quench and vibrations of the glass with PET-MAD, 6 runs (105 atoms): 845 to 952 s each on 4 vCPUs (Intel Xeon).", "r²SCAN relaxation of the glass in our DFT code, 6 runs (105 atoms): 141 to 367 s each on 16 vCPUs (AMD EPYC, Intel Xeon).", "levels of the glass in our DFT code, once with HSE06 and twice with dielectric-dependent PBE0, 6 runs (105 atoms): 187 to 433 s each on 16 vCPUs (AMD EPYC, Intel Xeon).", "melt and quench of the film with PET-MAD, 16 runs (162 atoms): 2,442 to 3,248 s each on 4 vCPUs (AMD EPYC).", "relaxation of the sheet on the film with PET-MAD and D3, 16 runs (198 atoms): 333 to 951 s each on 4 vCPUs (AMD EPYC, Intel Xeon).", "r²SCAN+rVV10 relaxation of the stack in our DFT code, 16 runs (198 atoms): 106 to 210 s each on 16 vCPUs (AMD EPYC, Intel Xeon)."]}